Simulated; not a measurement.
{"formula": "LiMnTiF6", "space_group": "P321", "property": "infrared spectrum", "method": {"name": "r²SCAN+U (U = 1.7 eV on Mn and 1.4 eV on Ti), from the harmonic vibrations at Γ and the Born charges, with those charges from Berry phases, and with the electronic permittivity in HSE06", "program": "dft", "known_error": "In our tests of r²SCAN on 200 measured infrared and Raman lines of 41 crystals, half of the frequencies were within 1.6% and nine in ten within 7%, soft ones worst, but no intensity was compared with a measurement; none of those tests was on a magnet."}, "notes": ["In our tests HSE06's electronic permittivity was 5% below the measured one in MnO, and 7 to 25% below PBEsol+U's in four oxides.", "By symmetry, the optical modes are 12A1, seen in Raman spectra alone; 14A2, seen in infrared spectra alone; and 26E, seen in both Raman and infrared spectra.", "Only a few kinds of bond are examined in naming a mode's motion, so it may also stretch others.", "The lines are at their harmonic, transverse frequencies, and a negative one is imaginary. Stability away from Γ wasn't calculated. Intensities are areas, averaged over directions and for a mole of the formula as it's written. A relative one has the largest as 100, and is null where symmetry forbids the line. Brackets give the direction of the field that is absorbed. Only the main shares of the kinetic energy are given.", "The remaining notes are on the crystal's structure and ground state.", "In our tests on five chlorides and bromides, the gap in r²SCAN with a U was up to 1.5 eV too narrow. We have tested no fluoride, whose gap may be several eV too narrow.", "r²SCAN+U can choose the wrong magnetic order, or give one to a crystal that really has none."], "caution": "Some of these results are doubtful; see the notes after them.", "values": {"infrared_active_lines": 40, "strongest_line_cm-1": 445, "its_intensity_km_per_mol": 654, "total_intensity_km_per_mol": 3128, "highest_polar_longitudinal_frequency_cm-1": 629, "lines": [{"frequency_cm-1": -23, "symmetry": "A2 (∥ c)", "relative_intensity": 16, "raman_active": false, "kinetic_energy": "F 85%", "motion": "stretches Ti–F antisymmetrically"}, {"frequency_cm-1": 95, "symmetry": "E (⊥ c)", "relative_intensity": 7, "raman_active": true, "kinetic_energy": "F 65%, Mn 24%"}, {"frequency_cm-1": 107, "symmetry": "E (⊥ c)", "relative_intensity": 0, "raman_active": true, "kinetic_energy": "F 81%, Ti 19%", "motion": "shifts TiF₆ groups"}, {"frequency_cm-1": 111, "symmetry": "A2 (∥ c)", "relative_intensity": 4, "raman_active": false, "kinetic_energy": "Mn 51%, F 29%, Ti 19%"}, {"frequency_cm-1": 113, "symmetry": "A1", "relative_intensity": null, "raman_active": true, "kinetic_energy": "Mn 43%, Ti 29%, F 27%"}, {"frequency_cm-1": 122, "symmetry": "A1", "relative_intensity": null, "raman_active": true, "kinetic_energy": "F 90%", "motion": "turns TiF₆ groups"}, {"frequency_cm-1": 124, "symmetry": "E (⊥ c)", "relative_intensity": 0, "raman_active": true, "kinetic_energy": "F 47%, Mn 41%"}, {"frequency_cm-1": 125, "symmetry": "A2 (∥ c)", "relative_intensity": 0, "raman_active": false, "kinetic_energy": "F 91%", "motion": "turns TiF₆ groups"}, {"frequency_cm-1": 129, "symmetry": "E (⊥ c)", "relative_intensity": 0, "raman_active": true, "kinetic_energy": "F 90%", "motion": "turns TiF₆ groups"}, {"frequency_cm-1": 146, "symmetry": "A2 (∥ c)", "relative_intensity": 7, "raman_active": false, "kinetic_energy": "F 55%, Mn 33%"}, {"frequency_cm-1": 153, "symmetry": "E (⊥ c)", "relative_intensity": 8, "raman_active": true, "kinetic_energy": "F 79%"}, {"frequency_cm-1": 164, "symmetry": "E (⊥ c)", "relative_intensity": 2, "raman_active": true, "kinetic_energy": "F 56%, Mn 24%, Ti 18%"}, {"frequency_cm-1": 185, "symmetry": "E (⊥ c)", "relative_intensity": 18, "raman_active": true, "kinetic_energy": "F 71%, Mn 25%", "motion": "bends TiF₆ groups"}, {"frequency_cm-1": 187, "symmetry": "A2 (∥ c)", "relative_intensity": 4, "raman_active": false, "kinetic_energy": "F 65%, Ti 20%", "motion": "bends TiF₆ groups"}, {"frequency_cm-1": 198, "symmetry": "A1", "relative_intensity": null, "raman_active": true, "kinetic_energy": "F 77%, Mn 21%"}, {"frequency_cm-1": 199, "symmetry": "E (⊥ c)", "relative_intensity": 0, "raman_active": true, "kinetic_energy": "F 65%, Mn 32%"}, {"frequency_cm-1": 200, "symmetry": "A2 (∥ c)", "relative_intensity": 0, "raman_active": false, "kinetic_energy": "F 67%, Ti 23%"}, {"frequency_cm-1": 218, "symmetry": "E (⊥ c)", "relative_intensity": 10, "raman_active": true, "kinetic_energy": "F 71%, Mn 23%"}, {"frequency_cm-1": 221, "symmetry": "E (⊥ c)", "relative_intensity": 0, "raman_active": true, "kinetic_energy": "F 94%", "motion": "bends TiF₆ groups"}, {"frequency_cm-1": 222, "symmetry": "A2 (∥ c)", "relative_intensity": 4, "raman_active": false, "kinetic_energy": "F 75%, Mn 16%", "motion": "bends TiF₆ groups"}, {"frequency_cm-1": 227, "symmetry": "A1", "relative_intensity": null, "raman_active": true, "kinetic_energy": "F 71%, Ti 19%", "motion": "bends TiF₆ groups"}, {"frequency_cm-1": 238, "symmetry": "E (⊥ c)", "relative_intensity": 2, "raman_active": true, "kinetic_energy": "F 66%, Ti 22%", "motion": "bends TiF₆ groups"}, {"frequency_cm-1": 248, "symmetry": "E (⊥ c)", "relative_intensity": 0, "raman_active": true, "kinetic_energy": "F 74%, Ti 19%", "motion": "bends TiF₆ groups"}, {"frequency_cm-1": 257, "symmetry": "E (⊥ c)", "relative_intensity": 0, "raman_active": true, "kinetic_energy": "F 76%", "motion": "bends TiF₆ groups"}, {"frequency_cm-1": 273, "symmetry": "A2 (∥ c)", "relative_intensity": 0, "raman_active": false, "kinetic_energy": "F 88%", "motion": "bends TiF₆ groups"}, {"frequency_cm-1": 274, "symmetry": "A1", "relative_intensity": null, "raman_active": true, "kinetic_energy": "F 98%", "motion": "bends TiF₆ groups"}, {"frequency_cm-1": 274, "symmetry": "E (⊥ c)", "relative_intensity": 3, "raman_active": true, "kinetic_energy": "F 89%", "motion": "bends TiF₆ groups"}, {"frequency_cm-1": 279, "symmetry": "A1", "relative_intensity": null, "raman_active": true, "kinetic_energy": "F 91%", "motion": "bends TiF₆ groups"}, {"frequency_cm-1": 280, "symmetry": "E (⊥ c)", "relative_intensity": 26, "raman_active": true, "kinetic_energy": "F 79%, Mn 18%", "motion": "bends TiF₆ groups"}, {"frequency_cm-1": 285, "symmetry": "E (⊥ c)", "relative_intensity": 3, "raman_active": true, "kinetic_energy": "F 84%", "motion": "stretches Mn–F"}, {"frequency_cm-1": 285, "symmetry": "A1", "relative_intensity": null, "raman_active": true, "kinetic_energy": "Li 81%, F 18%"}, {"frequency_cm-1": 285, "symmetry": "A2 (∥ c)", "relative_intensity": 3, "raman_active": false, "kinetic_energy": "F 51%, Li 38%"}, {"frequency_cm-1": 316, "symmetry": "A2 (∥ c)", "relative_intensity": 5, "raman_active": false, "kinetic_energy": "Li 66%, F 30%"}, {"frequency_cm-1": 317, "symmetry": "E (⊥ c)", "relative_intensity": 15, "raman_active": true, "kinetic_energy": "F 79%", "motion": "bends TiF₆ groups"}, {"frequency_cm-1": 324, "symmetry": "A1", "relative_intensity": null, "raman_active": true, "kinetic_energy": "F 92%", "motion": "bends TiF₆ groups"}, {"frequency_cm-1": 328, "symmetry": "E (⊥ c)", "relative_intensity": 4, "raman_active": true, "kinetic_energy": "F 56%, Ti 20%, Li 18%", "motion": "bends TiF₆ groups"}, {"frequency_cm-1": 336, "symmetry": "A2 (∥ c)", "relative_intensity": 28, "raman_active": false, "kinetic_energy": "Li 42%, F 32%, Mn 22%", "motion": "stretches Mn–F"}, {"frequency_cm-1": 362, "symmetry": "A1", "relative_intensity": null, "raman_active": true, "kinetic_energy": "F 86%", "motion": "bends TiF₆ groups"}, {"frequency_cm-1": 376, "symmetry": "E (⊥ c)", "relative_intensity": 82, "raman_active": true, "kinetic_energy": "Li 68%, F 29%"}, {"frequency_cm-1": 386, "symmetry": "E (⊥ c)", "relative_intensity": 2, "raman_active": true, "kinetic_energy": "Li 61%, F 33%"}, {"frequency_cm-1": 390, "symmetry": "E (⊥ c)", "relative_intensity": 16, "raman_active": true, "kinetic_energy": "Li 67%, F 26%"}, {"frequency_cm-1": 393, "symmetry": "A2 (∥ c)", "relative_intensity": 0, "raman_active": false, "kinetic_energy": "F 80%, Mn 17%", "motion": "bends TiF₆ groups"}, {"frequency_cm-1": 406, "symmetry": "A1", "relative_intensity": null, "raman_active": true, "kinetic_energy": "F 94%", "motion": "stretches Ti–F antisymmetrically"}, {"frequency_cm-1": 428, "symmetry": "E (⊥ c)", "relative_intensity": 5, "raman_active": true, "kinetic_energy": "F 86%", "motion": "stretches Ti–F antisymmetrically"}, {"frequency_cm-1": 445, "symmetry": "E (⊥ c)", "relative_intensity": 100, "raman_active": true, "kinetic_energy": "F 57%, Ti 37%", "motion": "stretches Ti–F antisymmetrically"}, {"frequency_cm-1": 467, "symmetry": "E (⊥ c)", "relative_intensity": 14, "raman_active": true, "kinetic_energy": "F 61%, Ti 30%", "motion": "stretches Ti–F antisymmetrically"}, {"frequency_cm-1": 472, "symmetry": "A2 (∥ c)", "relative_intensity": 84, "raman_active": false, "kinetic_energy": "F 50%, Ti 42%", "motion": "stretches Ti–F antisymmetrically"}, {"frequency_cm-1": 507, "symmetry": "A2 (∥ c)", "relative_intensity": 3, "raman_active": false, "kinetic_energy": "F 50%, Ti 47%", "motion": "stretches Ti–F antisymmetrically"}, {"frequency_cm-1": 514, "symmetry": "A1", "relative_intensity": null, "raman_active": true, "kinetic_energy": "F 58%, Ti 39%", "motion": "stretches Ti–F antisymmetrically"}, {"frequency_cm-1": 540, "symmetry": "A1", "relative_intensity": null, "raman_active": true, "kinetic_energy": "F 99%", "motion": "stretches Ti–F symmetrically"}, {"frequency_cm-1": 548, "symmetry": "E (⊥ c)", "relative_intensity": 0, "raman_active": true, "kinetic_energy": "F 83%", "motion": "stretches Ti–F symmetrically"}, {"frequency_cm-1": 574, "symmetry": "E (⊥ c)", "relative_intensity": 0, "raman_active": true, "kinetic_energy": "F 52%, Ti 33%, Li 15%", "motion": "stretches Ti–F antisymmetrically"}]}, "structure": {"cell": {"a": 8.721, "c": 4.733}, "sites": [["Li", "1a", 0, 0, 0], ["Li", "2d", "1/3", "2/3", 0.4964], ["Mn", "3e", 0.641, 0, 0], ["Ti", "3f", 0.3099, 0, 0.5], ["F", "6g", 0.1114, 0.5298, 0.7314], ["F", "6g", 0.1114, 0.2223, 0.7654], ["F", "6g", 0.2256, 0.4404, 0.2782]], "relaxed_in": "r²SCAN+U (U = 1.7 eV on Mn and 1.4 eV on Ti)", "starting_structure": "a calculated one from the Materials Project"}, "ground_state": {"method": "r²SCAN+U", "program": "dft", "energy_above_hull_meV_per_atom": 0, "magnetic_order": "ferrimagnetic", "kind_of_order_is_decided_in_this_method": false}, "notes_on_the_results": {"notes": ["The second strongest line, at 472 cm⁻¹, is 84% as strong as the strongest, so a small error could make them change places.", "The Born charges, as means over directions and each element's atoms, are 1.10 for Li, 2.47 for Mn, 3.49 for Ti and −1.18 for F. A line's dipole needn't follow from the mean Born charges, since their principal values run from −2.08 to −0.71 for F.", "The lowest vibration at Γ, at 23i cm⁻¹, is too near zero to tell whether the crystal would distort.", "The remaining notes are on the crystal's structure and ground state.", "The magnetic order is undecided, since the lowest states are too close to rank with confidence."]}, "run_times": {"this_property": ["r²SCAN+U finite-difference Γ-point phonons with their ground state (27 atoms, 45 k-points, spin-polarised): 18 min on 16 vCPUs (Intel Xeon).", "r²SCAN+U single point with Berry-phase polarisation, 28 runs (27 atoms, 96 k-points, spin-polarised): 21 s to 1.8 min each on 16 vCPUs, summing to 32 min.", "HSE06 single point (27 atoms, 16 k-points, spin-polarised): 3.0 min on 16 vCPUs (Intel Xeon).", "HSE06 DFPT permittivity and Born charges with their ground state (27 atoms, 16 k-points, further k-points of its own for the field's response, spin-polarised): 12 min on 32 vCPUs (Intel Xeon).", "Together these used 20 vCPU-hours."]}}